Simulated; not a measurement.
{"what": "Modifying a surface, as before an etch: added N, on bare W(110)", "coverage": "1 N atom in the cell, which is 1.2 per nm², or 1/12 for each (1×1) cell of the unreconstructed face", "series": "The coverage changes, through 1, 3, 4, 6, 9 and 12 in the cell.", "method": "Plane-wave PAW DFT in our DFT code, with a smooth cutoff centred on 570 eV, a shifted 4×4 mesh, a dipole correction, and Gaussian smearing of 0.2 eV, extrapolated to zero. Slabs and gases were relaxed in r²SCAN+rVV10. RPBE and rev-vdW-DF2 are single points on the r²SCAN+rVV10 structures and lattice, and of those only rev-vdW-DF2 has dispersion. The cell keeps the untreated lattice, so a modified layer can be strained. Energies have no zero-point, thermal or spin–orbit terms, and none is a barrier. Each slab's energy had a search for lower electronic states, spin-polarised ones included. Each gas is the lowest of a few shapes, in each functional's own lowest spin, which needn't be the measured ground state.", "starting_surface": "W₆₀, over 84.8 Å². The slab was cut from the bulk crystal, with 5 atomic layers. The lowest 2 are held at the bulk's places.", "search": "Basin hopping with short anneals, on the learned potentials PET-MAD-XS and PET-MAD-S (1.6), which have no spin, tried 6,081 structures, with the added atoms on the surface, in its bonds and beneath it. The lowest structures with other added elements were also tried here, first on a learned potential. The surface's own atoms could move, but none was added or lost. A structure didn't count if a molecule had come off, if two like added atoms had bonded, if one lay among the held atoms, or if it stood over 6 Å above the starting top. DFT calculated 2 of them and relaxed 2, with PET-MAD-S choosing the optimiser's steps. DFT ranked them without spin, apart from the few that had a search for lower states. The lowest in this cell needn't be the real surface's form, nor one that it can reach.", "known_errors": "This kind's check against measurements passed for structures, and missed for energies and levels. In r²SCAN+rVV10, 25 bond lengths of adatoms on metals, Si and Ge were off by a mean 1.3% (0.03 Å), and the commonest site was right in all 30 layers, though for I on Ni(100) the lowest structure was a rebuilt one, and not the measured overlayer. It overbound H, O, Cl and I on metals by a mean 12% of the bond to the free atom (0.41 eV in 14 cases, against a mark of 8%), and by 28% in the four with a halogen. On those 14, rev-vdW-DF2 erred by 12% and RPBE by 5%. They take the lowest calculated coverage, which can be below the measured one. In r²SCAN+rVV10, eight changes of a work function, ionisation energy or electron affinity were off by a mean 38% (0.51 eV, against a mark of 25%), and 11 of 12 measured signs were right. The largest error was 87% (2.6 eV), for O on diamond, where the search found a rebuilt layer that the real surface needn't have. Against nine measured enthalpies of reactions among main-group gases, the bare electronic energies were off by a mean 2% (0.16 eV) in r²SCAN+rVV10, 8% in RPBE, 5% in rev-vdW-DF2 and 2% in HSE06. Against four of tungsten's fluorides, which also lack spin–orbit coupling, r²SCAN+rVV10 overbound by a mean 7% (0.9 eV). Removal energies haven't been checked against measurements, and aren't etch rates. They can jump by several eV between coverages, with how well the hole heals. Of about 1,600 whose remaining atoms another calculation also reached, a fifth were over 10% lower with the rest in its lowest known form. RPBE's removal energies can be far below the others'. In one test each on Si, TiN and HfO₂, relaxing the slabs in RPBE at its own volume raised them by 1, 5 and 19% (up to 0.65 eV), which closed under a fifth of that difference. A second search, twice as hard and from another seed, ended over 0.05 eV a cell above or below the first in 3 of 78 plain overlayers, and in 33 of 76 rebuilt layers. Those 33 differed by a median 3% of the mean reaction energy (0.04 eV), and four by over 10%. On the same structures and one k-point, VASP differed from our DFT code by a mean 0.7% in both 173 reaction energies (0.01 eV) and 100 removal energies (0.03 eV).", "lowest_structure_in_r²SCAN+rVV10": "The added atoms lie on the surface, and break none of its back bonds.", "reaction_energies_eV (negative is downhill)": [{"reaction": "1/2 N₂(g) → N(surface)", "mean_from_the_starting_surface": {"r²SCAN+rVV10": -2.16, "RPBE": -1.54, "rev-vdW-DF2": -1.95}, "methods_on_its_sign": "they agree"}, {"reaction": "N(g) → N(surface)", "mean_from_the_starting_surface": {"r²SCAN+rVV10": -6.95, "RPBE": -6.6, "rev-vdW-DF2": -7.1}, "methods_on_its_sign": "they agree"}, {"reaction": "NH₃(g) → N(surface) + 3/2 H₂(g)", "mean_from_the_starting_surface": {"r²SCAN+rVV10": -1.16, "RPBE": -0.74, "rev-vdW-DF2": -1.11}, "methods_on_its_sign": "they agree"}], "taking_off_an_atom": {"about": "The energy to take one atom of the surface into the gas, alone or with ligands from within 5 Å. PET-MAD-S ranked up to 12 unlike atoms that have enough within that reach, mostly with only their own and the nearest others, and DFT relaxed what the easiest of those left behind. That had no further search, so each value is an upper bound on its reaction's energy in this cell. A lone atom was taken from a modified site. Bonds and moves are net changes, since a like atom can drop into the hole. Only these products were tried.", "from_this_surface": [{"leaves_as": "W(g)", "its_unpaired_electrons_in_r²SCAN+rVV10": 6, "energy_eV": {"r²SCAN+rVV10": 9.62, "RPBE": 8.67, "rev-vdW-DF2": 9.82}, "methods_on_the_sign": "they agree", "bonds_cut": {"W–W": 6, "W–N": 1}, "net_bonds_gained_by_the_rest": {"W–N": 1}, "atoms_tried": 2, "largest_move_of_the_rest_Å": 0.92}], "from_the_starting_surface": [{"leaves_as": "W(g)", "its_unpaired_electrons_in_r²SCAN+rVV10": 6, "energy_eV": {"r²SCAN+rVV10": 10.45, "RPBE": 9.5, "rev-vdW-DF2": 10.59}, "methods_on_the_sign": "they agree", "bonds_cut": {"W–W": 6}, "atoms_tried": 1, "largest_move_of_the_rest_Å": 0.06}]}, "the_modified_layer": {"about": "All in r²SCAN+rVV10, as means over each group. For the surface's own atoms, two numbers are the values before and after the modification. Bonds are judged by distance. A back bond joins two of the starting surface's atoms, other than H and terminal groups, and counts as broken once it's 25% longer or another atom has gone into it. ICOHP (more negative for a stronger covalent bond, and not a bond energy) and the bond order ICOBI come from our DFT code's own, still provisional projection, and compare only between bonds of the same elements. Bader's charges are left out where their basins are in doubt. Löwdin's depend on the projection, and show only trends.", "added_atoms": [{"atoms": "1 N, bonded to 3 W", "height_over_those_Å": 1.09, "Bader_charge_e": -1.36, "Löwdin_charge_e": -0.72, "N–W": {"length_Å": 2.02, "range_Å": [1.97, 2.12], "ICOHP_eV": -5.48, "ICOBI": 0.77}}], "lowest_and_highest_added_atom_over_the_starting_top_Å": [1.15, 1.15], "mean_distance_to_the_nearest_like_added_atom_Å": {"N": 8.94}, "the_surface's_atoms": [{"atoms": "3 W, bonded to 1 N of the added atoms", "rise_Å": 0.06, "Bader_charge_e": [-0.07, 0.37], "change_of_Löwdin_charge_e": 0.2, "back_bonds_an_atom": {"before": 6.0, "kept": 6.0}, "kept_back_bonds": {"to": "W", "length_Å": [2.717, 2.747], "ICOHP_eV": [-2.6, -2.28], "ICOBI": [0.621, 0.523]}}], "broken_back_bonds_in_the_cell": 0}, "levels_eV": {"work_function_before_and_after": {"r²SCAN+rVV10": [4.93, 5.01], "RPBE": [4.64, 4.72], "rev-vdW-DF2": [5.0, 5.08]}, "its_change": {"r²SCAN+rVV10": 0.07, "RPBE": 0.08, "rev-vdW-DF2": 0.08}}, "other_structures": {"others_that_r²SCAN+rVV10_relaxed_to_within_0.01_to_0.2_eV_a_cell": 1, "some_with_other_sites_or_bonds (which needn't be the next lowest)": [{"r²SCAN+rVV10_energy_above_this_one_eV_a_cell": 0.01, "added_atoms": "1 N bonded to 2 W. Broken bonds of the surface's own: 0."}]}, "structure": {"about": "Relaxed in r²SCAN+rVV10, in Cartesian Å, and without its 36 deepest atoms.", "cell": [[10.485, 0.0, 0.0], [-3.813, 8.088, 0.0], [0.0, 0.0, 28.0]], "added": ["N 7.90 1.77 12.03"], "others": ["W 9.52 2.02 10.94", "W 6.68 0.68 10.94", "W 7.13 3.41 10.93", "W 5.27 7.35 10.88", "W 4.76 4.72 10.88", "W -2.86 6.07 10.88", "W 2.38 6.06 10.88", "W 1.43 0.68 10.87", "W 0.02 7.42 10.87", "W 1.89 3.36 10.87", "W -0.48 4.71 10.85", "W 4.29 2.01 10.85", "W 3.81 6.74 8.72", "W 0.00 0.01 8.72", "W -1.90 4.04 8.72", "W 5.72 2.69 8.72", "W 0.95 5.39 8.71", "W 6.20 5.39 8.71", "W 2.86 1.35 8.71", "W 3.34 4.05 8.71", "W -1.43 6.74 8.71", "W 8.10 1.35 8.71", "W 0.50 2.70 8.69", "W 1.42 8.08 8.69"]}, "run_times": ["r²SCAN+rVV10 relaxation of the starting surface in our DFT code, with other functionals' single points (60 atoms): 1,754 s on 16 vCPUs (AMD EPYC).", "r²SCAN+rVV10 relaxations of a gas in our DFT code, with other functionals' single points, 5 runs (1 to 4 atoms): 29 to 565 s each on 8 vCPUs (AMD EPYC, Intel Xeon).", "relaxations with the treatment undone, on the learned potential PET-MAD-S (1.6): 23 s on 32 vCPUs (Intel Xeon).", "r²SCAN+rVV10 relaxations of the surfaces that products leave behind, in our DFT code, with other functionals' single points, 2 runs (59 to 60 atoms): 633 to 1,163 s each on 32 vCPUs (AMD EPYC, Intel Xeon).", "basin hopping on the learned potentials PET-MAD-XS and PET-MAD-S (1.6), 2 runs (61 atoms): 420 to 470 s each on 16 vCPUs (AMD EPYC, Intel Xeon).", "r²SCAN+rVV10 relaxations of a coverage's candidates in our DFT code, with other functionals' single points (61 atoms): 2,187 s on 32 vCPUs (Intel Xeon).", "relaxations with a learned potential, and not DFT (61 atoms): 1 s on one shared H100."]}